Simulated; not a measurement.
{"formula": "La2MgGa3", "space_group": "Fmmm", "property": "relaxed structure and formation energy", "method": {"name": "r²SCAN", "program": "dft", "known_error": "On alloys and other crystals with few anions or none in our tests, it missed measured formation enthalpies by 0.05 eV per atom and volumes by 1.5% on average. Its competing phases and elements may have used any of our builds. Put on one zero, their energies agreed within 0.13 meV per atom in nine of ten, but about one magnetic run in fifty ended in another state."}, "notes": ["A learned potential took the relaxation's first steps, and DFT finished it. No distortion of lower symmetry was looked for, except any that an order of spins or orbitals brings, so the crystal may be unstable against one.", "The hull is built from a list of measured and predicted phases of these elements, in the same method. Most of those were relaxed by a learned potential and then loosely by DFT, which in a few left the potential's cell as it was.", "The states at the Fermi level are averaged over about 0.1 eV.", "A label such as La1 counts that element's sites, in the structure's order.", "The formation energy is relative to double hcp La, hcp Mg and α-Ga.", "Our list of phases has no other structure of this formula, so none was compared."], "caution": "Some of these results are doubtful; see the notes after them.", "structure": {"cell": {"a": 8.428, "b": 9.07, "c": 15.65}, "sites": [["La", "8f", 0.25, 0.25, 0.25], ["La", "8g", 0.2476, 0, 0], ["Mg", "8i", 0, 0, 0.3329], ["Ga", "8i", 0, 0, 0.1621], ["Ga", "16m", 0, 0.2435, 0.0808]], "relaxed_in": "r²SCAN", "before_relaxation": {"source": "a calculated one from the Alexandria database", "space_group": "Fmmm", "cell": {"a": 7.843, "b": 9.335, "c": 16.094}, "sites": [["La", "8f", 0.25, 0.25, 0.25], ["La", "8g", 0.2486, 0, 0], ["Mg", "8i", 0, 0, 0.3325], ["Ga", "8i", 0, 0, 0.1632], ["Ga", "16m", 0, 0.2441, 0.0819]]}}, "values": {"formation_energy_eV_per_atom": -0.594, "energy_above_hull_meV_per_atom": 90, "cohesive_energy_eV_per_atom": 3.61, "band_gap_eV": 0.0, "states_at_fermi_level_per_eV_per_atom": 0.63, "unenhanced_sommerfeld_coefficient_mJ_per_K2_per_mol_of_atoms": 1.48, "density_g_per_cm3": 5.68, "volume_Å3_per_atom": 24.92, "magnetic_order": "ferromagnetic", "kind_of_order_is_decided_in_this_method": false, "net_moment_μB_per_formula_unit": 0.31, "dimensions_of_bonding": 3, "is_polar": false, "nearest_neighbours_Å": {"Ga–Ga": 2.53, "Mg–Ga": 2.67, "La–Ga": 3.28, "La–Mg": 3.36}, "neighbours": {"La1": "4 Mg at 3.36 Å and 8 Ga (4 at 3.38 and 4 at 3.39 Å)", "La2": "10 Ga (2 at 3.28, 4 at 3.29 and 4 at 3.40 Å) and 2 Mg at 3.37 Å", "Mg": "3 Ga (1 at 2.67 and 2 at 2.69 Å) and 6 La (4 at 3.36 and 2 at 3.37 Å)", "Ga1": "2 Ga at 2.55 Å, 1 Mg at 2.67 Å and 6 La (2 at 3.28 and 4 at 3.39 Å)", "Ga2": "2 Ga at 2.53 and 2.55 Å, 1 Mg at 2.69 Å and 6 La (2 at 3.29, 2 at 3.38 and 2 at 3.40 Å)"}, "lowest_mixture_of_other_formulas": [{"formula": "LaGa2", "space_group": "P6/mmm", "share_of_atoms": 0.5, "formation_energy_eV_per_atom": -0.819, "structure_is_from": "the Materials Project"}, {"formula": "LaMgGa", "space_group": "P-62m", "share_of_atoms": 0.5, "formation_energy_eV_per_atom": -0.548, "structure_is_from": "the Materials Project"}], "energy_above_that_mixture_meV_per_atom": 90}, "notes_on_the_results": {"notes": ["The magnetic order is undecided, since the lowest states are too close to rank with confidence. DFT often gives a metal weak moments that the real one lacks, so this one's may not be real."]}, "run_times": {"relaxation_and_ground_state": ["The learned potential PET-MAD, first guess at the structure, which DFT may not use (12 atoms): 10 s on 4 vCPUs (AMD EPYC).", "r²SCAN single point, 6 runs (12 atoms): from 16 s (128 k-points, light settings) to 75 s (128 k-points, spin-polarised, light settings) on 4 vCPUs (AMD EPYC), summing to 3.8 min.", "r²SCAN single point, 6 runs (spin-polarised): from 18 s (24 atoms, 64 k-points, light settings) to 47 s (24 atoms, 72 k-points, light settings) on 16 vCPUs (AMD EPYC), summing to 2.9 min.", "r²SCAN relaxation, 2 runs (12 atoms, 128 k-points, spin-polarised): 52 s (6 steps) and 82 s (8 steps) on 16 vCPUs (AMD EPYC).", "r²SCAN single point with band energies (12 atoms, 288 k-points, bands at 137 k-points, spin-polarised): 50 s on 16 vCPUs (AMD EPYC).", "Together these used 1.8 vCPU-hours."]}}